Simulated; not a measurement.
{"material": "amorphous Y₆₇Hf₂₆Zr₇ oxynitride with 44% N", "family": "amorphous high-κ oxides", "design": {"base": "Y", "second": "Hf", "second_percent": 26, "third": "Zr", "third_percent": 7, "fourth": null, "fourth_percent": 0, "nitrogen": 44}, "nominal_atomic_percent": {"Hf": 10.99, "N": 25.39, "O": 32.32, "Y": 28.33, "Zr": 2.96}, "method": "One cell of this glass, which learned potentials quenched from the melt and DFT then relaxed. One cell's values scatter about the glass's. Springs kept the hot anions from pairing. So fast a quench leaves more disorder than a real glass has, and the composition may really crystallise or unmix. VASP then calculated the cells in r²SCAN+rVV10 at one k-point, without spin. A cell counts as relaxed if no force is over 0.15 eV/Å. A learned potential proposes how the ions follow a strain or a field, and directions in which it slides are pinned. That can leave one cell's modulus a fifth too high. The moduli are Voigt's averages, an upper bound. Neighbours are counted within 1.32 times the cation's usual distance to its three nearest anions, and their means are over the cations. The mean bond length averages each kind of bond's median. The formation energy is from the elements' crystals and molecules, whose runs had their own cutoff and k-meshes, with no correction. The electrons' responses are plain r²SCAN's. The spectrum is of independent electrons on a finer mesh, with the empty bands raised by HSE06's shift. Tauc's line is fitted where α is 30,000 to 200,000 per cm, and no gap is given where it ends well below the cells' lowest transitions. The index is at 633 nm, from ε∞ in a finite field, with that spectrum's dispersion.", "check_against_measurements": {"summary": "Against measurements on dense films and bulk glasses of oxides and oxynitrides, this method's mean error, and its root-mean-square error in a change, were: density 1% low and 5% (45 cases); Young's modulus 18% low and 21% (29 cases); index 1% high and 3% (34 cases); dielectric constant κ 3% low and 37% (76 cases); Tauc gap 13% low and 23% (31 cases, and 1 with no value). Over amorphous materials of all sorts, they were 1% high and 2% for 50 bond lengths, and 1% high and 13% for 53 coordination numbers. No formation energy or thermal conductivity was compared.", "properties": {"density": {"bar": "met", "least_change_taken_as_resolved": "12%"}, "Young's modulus": {"bar": "missed, with an error in a change of 21% (23% among films), against a bar of 11% and 64% for predicting no change", "least_change_taken_as_resolved": "26%"}, "refractive index": {"bar": "missed, with an error in a change of 4.1% among films, against a bar of 3.5% and 19% for predicting no change", "least_change_taken_as_resolved": "7%"}, "dielectric constant κ": {"bar": "missed, with an error in a change of 37% (45% among films), against a bar of 15% and 90% for predicting no change", "least_change_taken_as_resolved": "57%"}, "Tauc gap": {"bar": "missed, with an error in a change of 23%, against a bar of 9% and 39% for predicting no change", "least_change_taken_as_resolved": "26%"}, "mean bond length": {"bar": "missed, with an error in a change of 2.7% among films, against a bar of 2% and 22% for predicting no change", "least_change_taken_as_resolved": "4%"}, "mean coordination number": {"bar": "missed, with an error in a change of 13% (15% among films), against a bar of 10% and 69% for predicting no change", "least_change_taken_as_resolved": "17%"}}}, "atoms_in_the_cell": {"Hf": 11, "N": 26, "O": 34, "Y": 30, "Zr": 3}, "density_g_per_cm3": 6.055, "youngs_modulus_gpa": 113.471, "mean_coordination": 5.614, "mean_bond_length_angstrom": 2.252, "formation_energy_ev_per_atom": -2.808, "static_dielectric_constant": 20.454, "refractive_index": 2.311, "tauc_gap_ev": 3.015, "bulk_modulus_gpa": 97.717, "shear_modulus_gpa": 43.427, "electronic_dielectric_constant": 4.986, "hse06_gap_between_levels_at_gamma_ev": 2.978, "failures": [], "structure_from_the_learned_potential": {"cubic_cell_side_angstrom": 11.698, "positions_angstrom": {"Hf": [[8.161, 7.632, 0.67], [11.452, 0.447, 4.591], [10.752, 3.452, 4.688], [3.538, 8.163, 7.551], [8.343, 0.205, 4.956], [1.827, 2.012, 6.533], [5.75, 3.034, 9.672], [8.596, 6.178, 9.63], [9.789, 5.369, 1.904], [4.275, 2.016, 0.971], [10.915, 3.446, 8.404]], "N": [[3.395, 3.257, 5.988], [7.796, 8.709, 5.042], [0.009, 5.709, 1.484], [10.344, 5.29, 8.969], [5.637, 8.417, 7.379], [0.873, 2.37, 4.563], [2.984, 9.634, 8.86], [3.739, 3.047, 2.776], [7.252, 5.846, 6.477], [0.988, 11.552, 3.135], [4.1, 4.039, 9.196], [2.087, 5.54, 3.657], [2.001, 4.405, 11.438], [6.342, 2.423, 7.776], [7.271, 4.567, 9.457], [9.379, 4.63, 3.793], [8.161, 10.819, 7.006], [9.254, 6.094, 11.54], [2.153, 9.06, 6.211], [3.657, 6.839, 9.184], [1.199, 3.251, 8.052], [6.276, 0.294, 5.086], [9.687, 1.73, 4.642], [8.956, 7.213, 2.486], [2.166, 1.588, 0.926], [8.15, 11.611, 2.929]], "O": [[3.668, 10.076, 11.557], [8.22, 3.875, 1.262], [0.292, 11.317, 11.213], [10.73, 7.463, 5.83], [4.306, 1.591, 10.569], [11.307, 9.532, 8.366], [6.349, 10.361, 10.457], [1.416, 6.494, 7.173], [9.308, 1.264, 0.47], [10.069, 10.573, 4.765], [3.679, 11.47, 2.649], [9.049, 9.407, 11.693], [3.511, 7.308, 0.52], [1.698, 8.548, 3.42], [5.587, 11.318, 7.795], [6.323, 6.741, 0.941], [9.212, 2.317, 8.562], [3.011, 0.501, 5.285], [7.196, 1.555, 10.466], [11.079, 3.044, 10.534], [6.797, 9.476, 1.576], [5.454, 5.485, 3.747], [10.997, 2.925, 2.127], [9.087, 7.937, 8.519], [0.983, 8.904, 0.536], [5.235, 3.751, 0.255], [6.893, 7.443, 10.173], [5.889, 0.849, 1.324], [10.246, 3.956, 6.521], [4.123, 6.26, 6.301], [5.004, 9.407, 4.544], [0.35, 0.423, 6.48], [2.835, 0.888, 8.068], [0.389, 7.422, 10.118]], "Y": [[8.824, 9.404, 3.185], [5.315, 8.651, 0.166], [7.575, 0.75, 8.44], [11.545, 1.523, 0.399], [3.871, 5.407, 11.042], [0.0, 5.411, 10.966], [9.753, 9.419, 6.625], [2.805, 4.917, 7.592], [8.93, 2.144, 2.457], [1.952, 10.859, 1.096], [4.824, 1.38, 6.496], [4.302, 11.222, 9.622], [8.925, 6.509, 4.98], [1.217, 7.236, 5.131], [2.85, 10.057, 4.386], [6.305, 4.852, 1.852], [11.325, 7.172, 8.092], [1.438, 10.592, 7.66], [2.396, 2.62, 9.958], [1.698, 7.19, 1.84], [5.725, 6.115, 8.281], [11.061, 9.417, 10.768], [1.42, 3.954, 1.958], [2.42, 8.317, 10.5], [7.218, 9.114, 8.891], [7.607, 11.448, 0.346], [5.821, 11.093, 3.038], [7.962, 3.872, 7.212], [8.758, 3.062, 10.837], [5.806, 7.156, 5.177]], "Zr": [[6.277, 10.082, 6.136], [2.493, 1.35, 3.464], [3.705, 4.505, 4.314]]}}, "structure_relaxed_by_dft": {"cubic_cell_side_angstrom": 11.682, "positions_angstrom": {"Hf": [[8.068, 7.64, 0.673], [11.466, 0.43, 4.565], [10.705, 3.415, 4.648], [3.487, 8.114, 7.544], [8.359, 0.14, 4.958], [1.822, 1.986, 6.59], [5.728, 3.024, 9.706], [8.57, 6.191, 9.616], [9.705, 5.369, 1.915], [4.287, 1.914, 1.04], [10.901, 3.428, 8.408]], "N": [[3.36, 3.237, 5.973], [7.781, 8.747, 5.012], [11.645, 5.657, 1.527], [10.317, 5.277, 8.949], [5.597, 8.386, 7.304], [0.859, 2.335, 4.578], [2.963, 9.6, 8.848], [3.732, 3.083, 2.767], [7.244, 5.843, 6.465], [1.11, 11.503, 3.18], [4.097, 4.067, 9.228], [2.075, 5.537, 3.672], [2.005, 4.545, 11.459], [6.34, 2.431, 7.775], [7.256, 4.562, 9.449], [9.321, 4.623, 3.807], [8.147, 10.766, 6.999], [9.22, 6.124, 11.526], [2.17, 9.079, 6.171], [3.714, 6.857, 9.233], [1.217, 3.245, 8.102], [6.29, 0.301, 5.049], [9.639, 1.692, 4.627], [8.831, 7.174, 2.488], [2.103, 1.686, 0.822], [8.177, 11.501, 2.91]], "O": [[3.658, 10.101, 11.513], [8.218, 3.864, 1.242], [0.291, 11.298, 11.173], [10.733, 7.404, 5.832], [4.294, 1.576, 10.603], [11.294, 9.498, 8.364], [6.344, 10.369, 10.37], [1.54, 6.623, 7.247], [9.269, 1.248, 0.446], [10.104, 10.528, 4.759], [3.782, 0.058, 2.434], [9.063, 9.41, 0.109], [3.483, 7.34, 0.544], [1.699, 8.503, 3.424], [5.57, 11.294, 7.75], [6.235, 6.666, 0.859], [9.213, 2.289, 8.585], [3.066, 0.495, 5.269], [7.176, 1.535, 10.435], [11.079, 3.064, 10.55], [6.728, 9.429, 1.483], [5.452, 5.483, 3.728], [10.962, 2.815, 2.197], [9.07, 7.924, 8.481], [0.98, 8.925, 0.565], [5.234, 3.684, 0.26], [6.907, 7.471, 10.139], [6.073, 0.959, 1.363], [10.241, 3.886, 6.515], [4.126, 6.198, 6.275], [4.984, 9.412, 4.456], [0.374, 0.391, 6.453], [2.845, 0.853, 8.047], [0.367, 7.412, 10.135]], "Y": [[8.898, 9.376, 3.158], [5.276, 8.626, 0.06], [7.566, 0.746, 8.428], [11.482, 1.509, 0.404], [3.933, 5.446, 11.087], [11.635, 5.411, 10.979], [9.764, 9.383, 6.632], [2.803, 4.891, 7.612], [8.841, 2.085, 2.44], [1.962, 10.909, 1.055], [4.854, 1.381, 6.474], [4.272, 11.236, 9.565], [8.882, 6.496, 4.981], [1.223, 7.215, 5.126], [2.82, 10.056, 4.356], [6.282, 4.806, 1.846], [11.317, 7.153, 8.095], [1.429, 10.562, 7.661], [2.367, 2.688, 10.113], [1.671, 7.157, 1.832], [5.714, 6.085, 8.261], [11.037, 9.387, 10.788], [1.42, 3.923, 1.945], [2.395, 8.303, 10.499], [7.18, 9.118, 8.796], [7.609, 11.4, 0.318], [5.853, 11.088, 2.988], [7.961, 3.873, 7.216], [8.728, 3.051, 10.815], [5.789, 7.151, 5.148]], "Zr": [[6.234, 10.053, 6.068], [2.522, 1.417, 3.531], [3.706, 4.532, 4.33]]}}, "run_times": ["melt and quench on the learned potential PET-MAD-S 1.6 (with VASP's single points, to correct its pressure), 6 runs (97 to 104 atoms): 6,343 to 9,813 s each on 4 vCPUs (AMD EPYC).", "r²SCAN+rVV10 relaxation in VASP, 6 runs (97 to 104 atoms): 430 to 2,096 s each on 16 vCPUs (AMD EPYC, Intel Xeon).", "r²SCAN response to a field in VASP, 4 runs (97 to 104 atoms): 2,278 to 3,383 s each on 16 vCPUs (AMD EPYC).", "r²SCAN+rVV10 force constants in VASP, 4 runs (97 to 104 atoms): 646 to 1,517 s each on 16 vCPUs (AMD EPYC, Intel Xeon).", "r²SCAN+rVV10 elastic constants in VASP, 6 runs (97 to 104 atoms): 936 to 1,872 s each on 16 vCPUs (AMD EPYC, Intel Xeon).", "HSE06 levels in VASP, 4 runs (97 to 104 atoms): 364 to 566 s each on 16 vCPUs (AMD EPYC, Intel Xeon).", "r²SCAN optical spectrum in VASP, 4 runs (97 to 104 atoms): 714 to 1,398 s each on 16 vCPUs (AMD EPYC, Intel Xeon)."]}